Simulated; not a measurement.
{"material": "monolayer ZrS₂ on Sc(0001)", "family": "contacts to monolayer semiconductors", "design": {"channel": "ZrS2", "contact": "Sc", "face": null}, "system": "monolayer ZrS₂ on Sc(0001)", "channel": "ZrS₂", "contact": "Sc", "contact_structure": "hcp", "contact_face": "(0001)", "method": "One unstrained sheet on a slab of the contact, relaxed in r²SCAN+rVV10 by our DFT code, with 0.1 eV of Gaussian smearing, from a structure that the learned potential PET-MAD had chosen and relaxed. The free sheet's HSE06 band edges, with spin–orbit shifts from r²SCAN in VASP, are placed by the electrostatic potential at the sheet's innermost atoms. The values are the cells' weighted mean.", "check_against_measurements": {"summary": "Against published spectra of 18 monolayers on clean conductors (such as those of Bruix et al.), hole barriers were 0.20 eV off (root mean square, and 0.64 at worst), and the change from one channel to another 0.13 eV off, while three monolayer transistors' electron barriers (Xing et al. and Liu et al.) were 0.16 to 0.63 eV under the calculated ones. The change from one contact to another is much less sure: in those spectra it was 0.23 eV off, no better than predicting no change (0.20), and in devices, mostly of thicker flakes that were calculated as one sheet, it was 0.34 eV off against 0.42, a gain that rests on one laboratory's series, with only 5 of 14 large calculated changes measured at half their size or more. One more measured contact gave no result, as its relaxation didn't settle. A later comparison, with one spectrum each of MoSSe, WSSe, PtTe₂, phosphorene, arsenene and PbI₂ (such as that of Sakano et al.), was worse: their hole barriers were 0.38 eV off (0.73 for phosphorene), and a change of channel 0.41 eV, against 0.73 for predicting none. Beyond those, only the dichalcogenides of Mo and W, PtSe₂, InSe and GaSe were compared. The other properties, the metallic compounds and most of the other contacts weren't.", "properties": {"electron barrier": {"bar": "missed, with an error of 0.23 eV in a change of contact in spectra, against 0.20 for predicting no change, though it met the bar in devices and, over all the spectra, for a change of channel", "least_change_taken_as_resolved": "0.45 eV"}, "hole barrier": {"bar": "missed, with an error of 0.23 eV in a change of contact in spectra, against 0.20 for predicting no change, though it met the bar in devices and, over all the spectra, for a change of channel", "least_change_taken_as_resolved": "0.45 eV"}}, "failed": {"a barrier's change between two contacts, against spectra": "an error in a change of 0.23 eV, against a bar of 0.40 and 0.20 for predicting no change, though it beat that against devices"}}, "limits": "This is an ideal, clean and static contact to an undoped sheet, unlike a metal that is evaporated straight onto one. The free sheet's edges are moved rigidly, which leaves out the contact's screening of the gap and the mixing of their states. Barriers read from transistors can be far lower. Only pure Fe, Co and Ni have spin, and no charge density wave is looked for, though a contact's free top layer can relax into one. The sheet can shift one thin slab's work function by up to about 0.3 eV.", "caution": "Some of these results are doubtful; see the notes after them.", "definitions": "The electron barrier is the sheet's conduction edge less the Fermi level, and the hole barrier the Fermi level less its valence edge. The spacing is between the two facing planes of atoms. The work of separation parts the two without letting either relax.", "free_sheet": {"structure": "1T", "lattice_A": [3.678, 3.678], "ionisation_energy_eV": 7.059, "electron_affinity_eV": 5.073}, "values": {"electron_barrier_eV": 0.523, "hole_barrier_eV": 1.463, "work_function_of_slab_underside_eV": 3.656, "vacuum_level_change_on_adding_sheet_eV": 1.556, "rigid_work_of_separation_J_per_m2": 3.293, "spacing_between_outer_planes_A": 1.804}, "cells": [{"contact_thickness": "4 planes", "contact_strains": [-0.0012, -0.0012], "area_A2": 152.31, "weight": 0.5, "values": {"electron_barrier_eV": 0.524, "hole_barrier_eV": 1.462, "work_function_of_slab_underside_eV": 3.644, "vacuum_level_change_on_adding_sheet_eV": 1.57, "rigid_work_of_separation_J_per_m2": 3.284, "spacing_between_outer_planes_A": 1.804}, "largest_force_eV_per_A": 0.031, "structure_from_learned_potential": {"cell_A": [[-3.678, 12.741, 0.0], [-9.195, -9.556, 0.0], [0.0, 0.0, 26.783]], "symbols": ["Zr", "S", "S", "Zr", "S", "S", "Zr", "S", "S", "Zr", "S", "S", "Zr", "S", "S", "Zr", "S", "S", "Zr", "S", "S", "Zr", "S", "S", "Zr", "S", "S", "Zr", "S", "S", "Zr", "S", "S", "Zr", "S", "S", "Zr", "S", "S", "Sc", "Sc", "Sc", "Sc", "Sc", "Sc", "Sc", "Sc", "Sc", "Sc", "Sc", "Sc", "Sc", "Sc", "Sc", "Sc", "Sc", "Sc", "Sc", "Sc", "Sc", "Sc", "Sc", "Sc", "Sc", "Sc", "Sc", "Sc", "Sc", "Sc", "Sc", "Sc", "Sc", "Sc", "Sc", "Sc", "Sc", "Sc", "Sc", "Sc", "Sc", "Sc", "Sc", "Sc", "Sc", "Sc", "Sc", "Sc", "Sc", "Sc", "Sc", "Sc", "Sc", "Sc", "Sc", "Sc", "Sc", "Sc", "Sc", "Sc", "Sc", "Sc", "Sc", "Sc"], "positions_A": [[-8.151, -7.283, 18.282], [-8.277, -5.133, 19.568], [-6.516, -6.054, 16.554], [-10.31, -4.211, 18.272], [-10.233, -2.118, 19.653], [-8.589, -2.964, 16.58], [-12.066, -1.154, 18.085], [-11.877, 0.961, 19.583], [-10.113, 0.156, 16.616], [-6.353, -4.068, 18.119], [-6.397, -2.012, 19.579], [-4.547, -3.063, 16.48], [-8.368, -1.022, 18.324], [-8.278, 1.056, 19.783], [-6.576, -0.078, 16.618], [-10.035, 2.17, 18.331], [-10.047, 4.339, 19.65], [-8.139, 3.1, 16.62], [-4.468, -1.123, 18.09], [-4.549, 0.952, 19.658], [-2.444, -0.097, 16.561], [-6.433, 2.015, 18.329], [-6.56, 4.222, 19.574], [-4.632, 2.795, 16.587], [-8.296, 5.456, 18.087], [-8.293, 7.534, 19.531], [-6.567, 6.342, 16.479], [-0.809, -1.233, 18.13], [-0.766, 0.969, 19.574], [1.27, 0.159, 16.587], [-2.694, 1.933, 18.283], [-2.91, 4.157, 19.57], [-0.92, 3.177, 16.822], [-4.794, 5.303, 18.135], [-4.679, 7.373, 19.538], [-3.0, 6.137, 16.556], [-6.437, 8.49, 17.985], [-6.343, 10.576, 19.534], [-4.513, 9.449, 16.481], [-2.684, 9.574, 14.676], [-4.823, 7.307, 15.008], [-1.505, 6.43, 14.634], [-7.382, 4.702, 14.672], [-4.025, 4.242, 14.655], [-0.923, 3.184, 14.403], [-9.785, 2.272, 14.839], [-6.473, 1.768, 14.842], [-3.439, 1.049, 14.635], [-0.287, -0.032, 14.659], [-8.568, -0.85, 14.835], [-5.572, -1.545, 14.681], [-2.535, -2.263, 15.005], [-7.648, -4.221, 14.654], [-4.59, -5.052, 15.01], [-7.014, -7.491, 14.63], [-10.575, -1.327, 12.135], [-3.678, 5.84, 12.135], [-9.655, -4.513, 12.135], [-5.977, 3.451, 12.135], [-2.759, 2.654, 12.135], [-8.736, -7.698, 12.135], [-8.276, 1.062, 12.135], [-5.057, 0.265, 12.135], [-1.839, -0.531, 12.135], [-11.494, 1.858, 12.135], [-7.356, -2.124, 12.135], [-4.138, -2.92, 12.135], [-4.598, 9.025, 12.135], [-6.437, -5.309, 12.135], [-6.896, 6.636, 12.135], [-9.195, 4.247, 12.135], [-2.759, 9.556, 9.53], [-5.057, 7.167, 9.53], [-1.839, 6.371, 9.53], [-7.356, 4.778, 9.53], [-4.138, 3.982, 9.53], [-0.92, 3.185, 9.53], [-9.655, 2.389, 9.53], [-6.437, 1.593, 9.53], [-3.218, 0.796, 9.53], [0.0, 0.0, 9.53], [-8.736, -0.796, 9.53], [-5.517, -1.593, 9.53], [-2.299, -2.389, 9.53], [-7.816, -3.982, 9.53], [-4.598, -4.778, 9.53], [-6.896, -7.167, 9.53], [-10.575, -1.327, 7.0], [-3.678, 5.84, 7.0], [-9.655, -4.513, 7.0], [-5.977, 3.451, 7.0], [-2.759, 2.654, 7.0], [-8.736, -7.698, 7.0], [-8.276, 1.062, 7.0], [-5.057, 0.265, 7.0], [-1.839, -0.531, 7.0], [-11.494, 1.858, 7.0], [-7.356, -2.124, 7.0], [-4.138, -2.92, 7.0], [-4.598, 9.025, 7.0], [-6.437, -5.309, 7.0], [-6.896, 6.636, 7.0], [-9.195, 4.247, 7.0]]}, "structure_after_dft": {"cell_A": [[-3.678, 12.741, 0.0], [-9.195, -9.556, 0.0], [0.0, 0.0, 26.783]], "symbols": ["Zr", "S", "S", "Zr", "S", "S", "Zr", "S", "S", "Zr", "S", "S", "Zr", "S", "S", "Zr", "S", "S", "Zr", "S", "S", "Zr", "S", "S", "Zr", "S", "S", "Zr", "S", "S", "Zr", "S", "S", "Zr", "S", "S", "Zr", "S", "S", "Sc", "Sc", "Sc", "Sc", "Sc", "Sc", "Sc", "Sc", "Sc", "Sc", "Sc", "Sc", "Sc", "Sc", "Sc", "Sc", "Sc", "Sc", "Sc", "Sc", "Sc", "Sc", "Sc", "Sc", "Sc", "Sc", "Sc", "Sc", "Sc", "Sc", "Sc", "Sc", "Sc", "Sc", "Sc", "Sc", "Sc", "Sc", "Sc", "Sc", "Sc", "Sc", "Sc", "Sc", "Sc", "Sc", "Sc", "Sc", "Sc", "Sc", "Sc", "Sc", "Sc", "Sc", "Sc", "Sc", "Sc", "Sc", "Sc", "Sc", "Sc", "Sc", "Sc", "Sc"], "positions_A": [[-8.117, -7.219, 18.218], [-8.276, -5.089, 19.527], [-6.574, -5.983, 16.516], [-10.381, -4.219, 18.2], [-10.231, -2.122, 19.594], [-8.63, -2.934, 16.564], [-12.049, -1.268, 17.953], [-11.883, 0.903, 19.545], [-10.126, 0.212, 16.614], [-6.331, -4.113, 18.134], [-6.344, -1.989, 19.545], [-4.545, -3.062, 16.448], [-8.312, -1.093, 18.37], [-8.276, 1.058, 19.704], [-6.617, -0.118, 16.614], [-10.123, 2.158, 18.374], [-10.049, 4.336, 19.596], [-8.083, 3.085, 16.613], [-4.384, -1.053, 17.958], [-4.554, 0.952, 19.602], [-2.356, -0.081, 16.526], [-6.399, 2.104, 18.372], [-6.606, 4.259, 19.539], [-4.631, 2.741, 16.569], [-8.407, 5.491, 17.956], [-8.261, 7.52, 19.514], [-6.573, 6.351, 16.452], [-0.86, -1.232, 18.146], [-0.726, 0.941, 19.539], [1.317, 0.181, 16.568], [-2.651, 1.876, 18.235], [-2.95, 4.137, 19.533], [-0.925, 3.167, 16.833], [-4.763, 5.338, 18.144], [-4.686, 7.405, 19.516], [-3.034, 6.057, 16.513], [-6.441, 8.496, 17.957], [-6.374, 10.552, 19.521], [-4.517, 9.446, 16.451], [-2.688, 9.579, 14.664], [-4.749, 7.281, 15.061], [-1.498, 6.457, 14.656], [-7.372, 4.702, 14.662], [-4.004, 4.226, 14.672], [-0.919, 3.191, 14.436], [-9.741, 2.288, 14.839], [-6.478, 1.716, 14.84], [-3.459, 1.047, 14.656], [-0.282, -0.003, 14.672], [-8.606, -0.821, 14.838], [-5.576, -1.544, 14.664], [-2.555, -2.177, 15.06], [-7.672, -4.225, 14.669], [-4.656, -5.107, 15.061], [-6.993, -7.507, 14.653], [-10.575, -1.327, 12.149], [-3.678, 5.84, 12.149], [-9.655, -4.513, 12.149], [-5.977, 3.451, 12.149], [-2.759, 2.654, 12.149], [-8.736, -7.698, 12.149], [-8.276, 1.062, 12.149], [-5.057, 0.265, 12.149], [-1.839, -0.531, 12.149], [-11.494, 1.858, 12.149], [-7.356, -2.124, 12.149], [-4.138, -2.92, 12.149], [-4.598, 9.025, 12.149], [-6.437, -5.309, 12.149], [-6.896, 6.636, 12.149], [-9.195, 4.247, 12.149], [-2.759, 9.556, 9.546], [-5.057, 7.167, 9.546], [-1.839, 6.371, 9.546], [-7.356, 4.778, 9.546], [-4.138, 3.982, 9.546], [-0.92, 3.185, 9.546], [-9.655, 2.389, 9.546], [-6.437, 1.593, 9.546], [-3.218, 0.796, 9.546], [0.0, 0.0, 9.546], [-8.736, -0.796, 9.546], [-5.517, -1.593, 9.546], [-2.299, -2.389, 9.546], [-7.816, -3.982, 9.546], [-4.598, -4.778, 9.546], [-6.896, -7.167, 9.546], [-10.575, -1.327, 7.023], [-3.678, 5.84, 7.023], [-9.655, -4.513, 7.023], [-5.977, 3.451, 7.023], [-2.759, 2.654, 7.023], [-8.736, -7.698, 7.023], [-8.276, 1.062, 7.023], [-5.057, 0.265, 7.023], [-1.839, -0.531, 7.023], [-11.494, 1.858, 7.023], [-7.356, -2.124, 7.023], [-4.138, -2.92, 7.023], [-4.598, 9.025, 7.023], [-6.437, -5.309, 7.023], [-6.896, 6.636, 7.023], [-9.195, 4.247, 7.023]]}}, {"contact_thickness": "5 planes", "contact_strains": [-0.0012, -0.0012], "area_A2": 152.31, "weight": 0.5, "values": {"electron_barrier_eV": 0.522, "hole_barrier_eV": 1.464, "work_function_of_slab_underside_eV": 3.668, "vacuum_level_change_on_adding_sheet_eV": 1.542, "rigid_work_of_separation_J_per_m2": 3.303, "spacing_between_outer_planes_A": 1.804}, "largest_force_eV_per_A": 0.034, "structure_from_learned_potential": {"cell_A": [[-3.678, 12.741, 0.0], [-9.195, -9.556, 0.0], [0.0, 0.0, 29.431]], "symbols": ["Zr", "S", "S", "Zr", "S", "S", "Zr", "S", "S", "Zr", "S", "S", "Zr", "S", "S", "Zr", "S", "S", "Zr", "S", "S", "Zr", "S", "S", "Zr", "S", "S", "Zr", "S", "S", "Zr", "S", "S", "Zr", "S", "S", "Zr", "S", "S", "Sc", "Sc", "Sc", "Sc", "Sc", "Sc", "Sc", "Sc", "Sc", "Sc", "Sc", "Sc", "Sc", "Sc", "Sc", "Sc", "Sc", "Sc", "Sc", "Sc", "Sc", "Sc", "Sc", "Sc", "Sc", "Sc", "Sc", "Sc", "Sc", "Sc", "Sc", "Sc", "Sc", "Sc", "Sc", "Sc", "Sc", "Sc", "Sc", "Sc", "Sc", "Sc", "Sc", "Sc", "Sc", "Sc", "Sc", "Sc", "Sc", "Sc", "Sc", "Sc", "Sc", "Sc", "Sc", "Sc", "Sc", "Sc", "Sc", "Sc", "Sc", "Sc", "Sc", "Sc", "Sc", "Sc", "Sc", "Sc", "Sc", "Sc", "Sc", "Sc", "Sc", "Sc", "Sc", "Sc", "Sc", "Sc", "Sc", "Sc"], "positions_A": [[-13.729, -1.255, 20.926], [-13.945, 0.968, 22.216], [-11.948, -0.012, 19.472], [-15.83, 2.108, 20.775], [-15.713, 4.18, 22.18], [-14.035, 2.947, 19.201], [-17.47, 5.301, 20.63], [-17.376, 7.387, 22.178], [-15.547, 6.262, 19.126], [-12.15, 2.156, 20.919], [-12.072, 4.251, 22.297], [-10.427, 3.406, 19.229], [-13.908, 5.212, 20.732], [-13.716, 7.328, 22.229], [-11.95, 6.527, 19.263], [-15.52, 8.323, 20.775], [-15.482, 10.522, 22.223], [-13.443, 9.713, 19.237], [-10.206, 5.351, 20.972], [-10.116, 7.426, 22.431], [-8.415, 6.293, 19.264], [-11.873, 8.542, 20.98], [-11.884, 10.708, 22.304], [-9.979, 9.47, 19.269], [-13.668, 11.824, 20.938], [-13.794, 13.978, 22.218], [-12.032, 13.056, 19.207], [-6.304, 5.246, 20.734], [-6.387, 7.319, 22.303], [-4.283, 6.27, 19.206], [-8.27, 8.388, 20.978], [-8.396, 10.592, 22.226], [-6.473, 9.166, 19.233], [-10.131, 11.822, 20.738], [-10.127, 13.902, 22.182], [-8.408, 12.711, 19.125], [-11.863, 15.04, 20.772], [-11.914, 17.1, 22.224], [-10.065, 16.047, 19.126], [-2.763, 9.556, 17.053], [-5.28, 7.423, 17.284], [-2.13, 6.34, 17.312], [-7.41, 4.826, 17.327], [-4.375, 4.106, 17.652], [-0.843, 3.204, 17.326], [-9.485, 2.151, 17.302], [-6.43, 1.316, 17.657], [-2.984, 0.935, 17.655], [0.336, 0.06, 17.284], [-8.856, -1.12, 17.282], [-5.544, -1.672, 17.322], [-2.186, -2.129, 17.303], [-7.947, -4.098, 17.486], [-4.636, -4.604, 17.486], [-6.727, -7.223, 17.483], [-10.575, -1.327, 14.783], [-3.678, 5.84, 14.783], [-9.655, -4.513, 14.783], [-5.977, 3.451, 14.783], [-2.759, 2.654, 14.783], [-8.736, -7.698, 14.783], [-8.276, 1.062, 14.783], [-5.057, 0.265, 14.783], [-1.839, -0.531, 14.783], [-11.494, 1.858, 14.783], [-7.356, -2.124, 14.783], [-4.138, -2.92, 14.783], [-4.598, 9.025, 14.783], [-6.437, -5.309, 14.783], [-6.896, 6.636, 14.783], [-9.195, 4.247, 14.783], [-2.759, 9.556, 12.151], [-5.057, 7.167, 12.151], [-1.839, 6.371, 12.151], [-7.356, 4.778, 12.151], [-4.138, 3.982, 12.151], [-0.92, 3.185, 12.151], [-9.655, 2.389, 12.151], [-6.437, 1.593, 12.151], [-3.218, 0.796, 12.151], [0.0, 0.0, 12.151], [-8.736, -0.796, 12.151], [-5.517, -1.593, 12.151], [-2.299, -2.389, 12.151], [-7.816, -3.982, 12.151], [-4.598, -4.778, 12.151], [-6.896, -7.167, 12.151], [-10.575, -1.327, 9.529], [-3.678, 5.84, 9.529], [-9.655, -4.513, 9.529], [-5.977, 3.451, 9.529], [-2.759, 2.654, 9.529], [-8.736, -7.698, 9.529], [-8.276, 1.062, 9.529], [-5.057, 0.265, 9.529], [-1.839, -0.531, 9.529], [-11.494, 1.858, 9.529], [-7.356, -2.124, 9.529], [-4.138, -2.92, 9.529], [-4.598, 9.025, 9.529], [-6.437, -5.309, 9.529], [-6.896, 6.636, 9.529], [-9.195, 4.247, 9.529], [-2.759, 9.556, 7.0], [-5.057, 7.167, 7.0], [-1.839, 6.371, 7.0], [-7.356, 4.778, 7.0], [-4.138, 3.982, 7.0], [-0.92, 3.185, 7.0], [-9.655, 2.389, 7.0], [-6.437, 1.593, 7.0], [-3.218, 0.796, 7.0], [0.0, 0.0, 7.0], [-8.736, -0.796, 7.0], [-5.517, -1.593, 7.0], [-2.299, -2.389, 7.0], [-7.816, -3.982, 7.0], [-4.598, -4.778, 7.0], [-6.896, -7.167, 7.0]]}, "structure_after_dft": {"cell_A": [[-3.678, 12.741, 0.0], [-9.195, -9.556, 0.0], [0.0, 0.0, 29.431]], "symbols": ["Zr", "S", "S", "Zr", "S", "S", "Zr", "S", "S", "Zr", "S", "S", "Zr", "S", "S", "Zr", "S", "S", "Zr", "S", "S", "Zr", "S", "S", "Zr", "S", "S", "Zr", "S", "S", "Zr", "S", "S", "Zr", "S", "S", "Zr", "S", "S", "Sc", "Sc", "Sc", "Sc", "Sc", "Sc", "Sc", "Sc", "Sc", "Sc", "Sc", "Sc", "Sc", "Sc", "Sc", "Sc", "Sc", "Sc", "Sc", "Sc", "Sc", "Sc", "Sc", "Sc", "Sc", "Sc", "Sc", "Sc", "Sc", "Sc", "Sc", "Sc", "Sc", "Sc", "Sc", "Sc", "Sc", "Sc", "Sc", "Sc", "Sc", "Sc", "Sc", "Sc", "Sc", "Sc", "Sc", "Sc", "Sc", "Sc", "Sc", "Sc", "Sc", "Sc", "Sc", "Sc", "Sc", "Sc", "Sc", "Sc", "Sc", "Sc", "Sc", "Sc", "Sc", "Sc", "Sc", "Sc", "Sc", "Sc", "Sc", "Sc", "Sc", "Sc", "Sc", "Sc", "Sc", "Sc", "Sc", "Sc"], "positions_A": [[-13.685, -1.309, 20.849], [-13.984, 0.952, 22.155], [-11.952, -0.015, 19.457], [-15.799, 2.15, 20.768], [-15.72, 4.218, 22.141], [-14.07, 2.867, 19.136], [-17.474, 5.308, 20.58], [-17.406, 7.366, 22.144], [-15.549, 6.261, 19.076], [-12.22, 2.152, 20.827], [-12.068, 4.252, 22.216], [-10.474, 3.439, 19.186], [-13.888, 5.096, 20.574], [-13.72, 7.272, 22.165], [-11.964, 6.582, 19.236], [-15.573, 8.326, 20.773], [-15.44, 10.499, 22.162], [-13.39, 9.743, 19.19], [-10.148, 5.279, 20.994], [-10.114, 7.43, 22.326], [-8.455, 6.254, 19.236], [-11.961, 8.53, 20.996], [-11.885, 10.706, 22.221], [-9.924, 9.456, 19.236], [-13.635, 11.893, 20.848], [-13.791, 14.026, 22.153], [-12.092, 13.135, 19.142], [-6.214, 5.323, 20.577], [-6.391, 7.324, 22.223], [-4.187, 6.289, 19.146], [-8.235, 8.476, 20.994], [-8.446, 10.629, 22.163], [-6.472, 9.11, 19.19], [-10.245, 11.863, 20.577], [-10.097, 13.89, 22.141], [-8.411, 12.721, 19.075], [-11.843, 15.001, 20.764], [-11.857, 17.127, 22.167], [-10.062, 16.051, 19.073], [-2.76, 9.56, 17.06], [-5.297, 7.414, 17.278], [-2.113, 6.366, 17.293], [-7.412, 4.828, 17.286], [-4.394, 4.191, 17.686], [-0.848, 3.206, 17.286], [-9.513, 2.152, 17.291], [-6.492, 1.265, 17.686], [-2.91, 0.912, 17.686], [0.337, 0.086, 17.277], [-8.83, -1.131, 17.276], [-5.535, -1.668, 17.285], [-2.168, -2.149, 17.293], [-7.903, -4.083, 17.46], [-4.64, -4.653, 17.46], [-6.766, -7.192, 17.458], [-10.575, -1.327, 14.776], [-3.678, 5.84, 14.776], [-9.655, -4.513, 14.776], [-5.977, 3.451, 14.776], [-2.759, 2.654, 14.776], [-8.736, -7.698, 14.776], [-8.276, 1.062, 14.776], [-5.057, 0.265, 14.776], [-1.839, -0.531, 14.776], [-11.494, 1.858, 14.776], [-7.356, -2.124, 14.776], [-4.138, -2.92, 14.776], [-4.598, 9.025, 14.776], [-6.437, -5.309, 14.776], [-6.896, 6.636, 14.776], [-9.195, 4.247, 14.776], [-2.759, 9.556, 12.189], [-5.057, 7.167, 12.189], [-1.839, 6.371, 12.189], [-7.356, 4.778, 12.189], [-4.138, 3.982, 12.189], [-0.92, 3.185, 12.189], [-9.655, 2.389, 12.189], [-6.437, 1.593, 12.189], [-3.218, 0.796, 12.189], [0.0, 0.0, 12.189], [-8.736, -0.796, 12.189], [-5.517, -1.593, 12.189], [-2.299, -2.389, 12.189], [-7.816, -3.982, 12.189], [-4.598, -4.778, 12.189], [-6.896, -7.167, 12.189], [-10.575, -1.327, 9.58], [-3.678, 5.84, 9.58], [-9.655, -4.513, 9.58], [-5.977, 3.451, 9.58], [-2.759, 2.654, 9.58], [-8.736, -7.698, 9.58], [-8.276, 1.062, 9.58], [-5.057, 0.265, 9.58], [-1.839, -0.531, 9.58], [-11.494, 1.858, 9.58], [-7.356, -2.124, 9.58], [-4.138, -2.92, 9.58], [-4.598, 9.025, 9.58], [-6.437, -5.309, 9.58], [-6.896, 6.636, 9.58], [-9.195, 4.247, 9.58], [-2.759, 9.556, 7.056], [-5.057, 7.167, 7.056], [-1.839, 6.371, 7.056], [-7.356, 4.778, 7.056], [-4.138, 3.982, 7.056], [-0.92, 3.185, 7.056], [-9.655, 2.389, 7.056], [-6.437, 1.593, 7.056], [-3.218, 0.796, 7.056], [0.0, 0.0, 7.056], [-8.736, -0.796, 7.056], [-5.517, -1.593, 7.056], [-2.299, -2.389, 7.056], [-7.816, -3.982, 7.056], [-4.598, -4.778, 7.056], [-6.896, -7.167, 7.056]]}}], "notes_on_the_results": {"notes": ["in the first cell, the contact's top atoms have rearranged, by up to 0.45 Å over the learned potential's relaxation and DFT's, while the slab's underside was held flat, so the barriers and the step in the vacuum level include any change that this makes in the contact", "in the second cell, the contact's top atoms have rearranged, by up to 0.45 Å over the learned potential's relaxation and DFT's, while the slab's underside was held flat, so the barriers and the step in the vacuum level include any change that this makes in the contact", "a bond in the sheet has changed by over 10%, so the barriers only say where the free sheet's edges would lie"]}, "run_times": ["starting structure from the learned potential PET-MAD, 2 runs (103 to 119 atoms): 50 to 98 s each on 16 vCPUs (Intel Xeon).", "r²SCAN+rVV10 relaxation in our DFT code, 2 runs (103 to 119 atoms): 489 to 497 s each on 60 vCPUs (AMD EPYC).", "r²SCAN+rVV10 single point in our DFT code, 2 runs (103 to 119 atoms): 167 to 270 s each on 60 vCPUs (AMD EPYC).", "r²SCAN+rVV10 single points on the whole and its two parts in our DFT code, 2 runs (103 to 119 atoms): 166 to 271 s each on 60 vCPUs (AMD EPYC)."]}